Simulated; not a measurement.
{"formula": "BaRu2In9", "space_group": "P6/mmm", "property": "plasma frequency and Fermi velocity", "method": {"name": "r²SCAN", "program": "The DFT code and BoltzTraP2 26.3.1", "known_error": "In our tests on 28 metals, its plasma frequencies missed the measured ones by 13% in the median and were mostly too high, most of all in the magnets Fe and FeSn, at 1.7 and 2.6 times the measured."}, "notes": ["BoltzTraP2 interpolated the bands from 168 irreducible k-points. The sums over the Fermi surface are at 300 K, without spin–orbit coupling. The plasma frequency is Drude's, unscreened. All electrons are taken to have one mean free path λ, which isn't calculated. Correlations that make electrons heavier are left out."], "structure": {"cell": {"a": 9.005, "c": 4.206}, "sites": [["Ba", "1a", 0, 0, 0], ["Ru", "2c", "1/3", "2/3", 0], ["In", "3f", 0.5, 0, 0], ["In", "6m", 0.2073, 0.4146, 0.5]], "relaxed_in": "r²SCAN", "starting_structure": "a calculated one from the Alexandria database"}, "values": {"plasma_frequency_eV": 3.19, "rms_fermi_velocity_1e5_m_per_s": 5.34, "resistivity_times_mean_free_path_1e-16_ohm_m2": 28.3, "lowest_plasma_frequency_eV": 2.91, "highest_plasma_frequency_eV": 3.68, "resistivity_times_mean_free_path_along_best_axis_1e-16_ohm_m2": 20.7, "resistivity_times_mean_free_path_along_worst_axis_1e-16_ohm_m2": 34.8}, "ground_state": {"method": "r²SCAN", "program": "dft", "energy_above_hull_meV_per_atom": 41, "magnetic_order": "none"}, "notes_on_the_results": {"notes": ["The plasma frequency is 2.91 eV in the ab plane and 3.68 along c, with a root mean square of 3.19. On their own k-mesh, these sums have 0.34 states per eV and atom at the Fermi level.", "The resistivity times λ is 34.8 × 10⁻¹⁶ Ω m² in the ab plane and 20.7 along c, with a harmonic mean of 28.3."]}, "run_times": {"this_property": ["r²SCAN single point with band energies (12 atoms, 250 k-points, bands at 30 k-points): 22 s on 4 vCPUs (AMD EPYC).", "r²SCAN single point with band energies, 4 runs (12 atoms, 250 k-points): from 13 s (bands at 90 k-points) to 22 s (bands at 320 k-points) on 16 vCPUs (AMD EPYC), summing to 75 s.", "BoltzTraP2, band interpolation and Boltzmann transport, 3 runs (12 atoms, 6 bands): from 5 s (90 irreducible k-points) to 6 s (30 irreducible k-points) on 4 vCPUs (AMD EPYC), summing to 16 s.", "Together these used 23 vCPU-minutes."]}}